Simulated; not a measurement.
{"material": "amorphous SiO₂/largely crystalline HfO₂ with an oxide layer of 75% Lu and 25% Ti", "family": "dipole layers between amorphous silica and largely crystalline hafnia", "design": {"dopant": "Lu", "codopant": "Ti", "share": 25}, "added_cations_1e14_per_cm2": {"Lu": 5.44, "Ti": 1.81}, "method": "Learned potentials made this structure. NEP89 quenched the two films, and PET-MAD relaxed them, and then, with every mass set to 25 u, melted the middle of the stack at 5000 K, held it at 3200 K for 4.5 ps, cooled it to 1400 K in 9 ps and then to 100 K, and relaxed it. r²SCAN at 500 eV (PAW, Γ point, dipole correction) then relaxed it for up to 12 steps, towards 0.12 eV/Å. Atoms tagged 0 stayed where the potentials put them, and those tagged 2 moved as one body. The undoped stacks' and crystalline oxides' values were calculated beforehand in the DFT code, with the same PAW files. A threshold shift is the vacuum step of a blank, which is the same stack with a layer of HfO₂, less this stack's.", "check_against_measurements": "This method missed its check: for six elements, differences between mean shifts were 0.32 V off, where 0.25 was allowed and predicting no change gives 0.44. That supports a large change's direction, and not its size. The other quantities are unchecked. No measured shift was compared for Lu. Measured with Ti alone, in other stacks: about +0.25 V for 1 nm of its oxide (Maeng et al., Applied Physics Letters 96, 082905, 2010).", "limits": "There is no silicon channel, gate metal or fixed charge, and the layer was put at the interface by hand. The potentials have no explicit long-range electrostatics. PET-MAD's energies favour large dipoles more than r²SCAN's do, so it probably exaggerates differences between layers. The slab's free faces can set its gap. The melt's height is fixed by an assumed volume for each oxide, which the added thickness mostly repeats.", "note": "This is one small glass. Its step scatters from glass to glass by 0.6 to 1.2 V, depending on the layer, so only the mean of many is a prediction. A state's shares are as the DFT code divides it among the atoms, and another division would give other shares.", "zero_of_the_shifts": "The blank only adds HfO₂ to HfO₂, which should shift nothing, yet its vacuum step lies 0.26 ± 0.05 V from that of the stack with no layer, for an unknown cause. So the zero of these shifts is unsure by about that much, and those from the blank were mostly more negative than the measured ones. This layer's mean shift is negative from the blank and positive from the stack with no layer, so the calculation doesn't show which way it moves a threshold.", "threshold_shift_of_all_cells_V": {"mean": -0.221, "standard_error": 0.071, "cells": 128, "mean_from_the_stack_with_no_layer": 0.044}, "r2SCAN": {"vacuum_step_hafnia_less_silica_eV": -1.353, "slab_gap_eV": 3.364, "highest_filled_state_shares": {"Si": 0.02, "O": 0.92, "Hf": 0.0, "Lu": 0.06, "Ti": 0.0}, "lowest_empty_state_shares": {"Si": 0.0, "O": 0.19, "Hf": 0.03, "Lu": 0.02, "Ti": 0.76}, "threshold_shift_V": 0.112, "largest_force_left_eV_per_angstrom": 0.115, "dopants": {"Lu": {"effective_coordination_number": 5.79, "oxygen_bond_angstrom": 2.242, "share_of_its_oxygens_on_Si": 0.54, "share_of_its_oxygens_on_Hf": 0.33}, "Ti": {"effective_coordination_number": 4.25, "oxygen_bond_angstrom": 1.881, "share_of_its_oxygens_on_Si": 0.22, "share_of_its_oxygens_on_Hf": 0.33}}, "Si_O_Si_bridges": 42, "oxygens_on_one_Si": 12, "O_O_bonds": 0}, "structure_from_the_learned_potentials": {"cell_angstrom": [10.5, 10.5, 29.0], "elements": "Si Si O O O O Si Si O Si Si Si O O Si O O O O O Si Si Si O Si Si O O Si Si O Si O O O O O Si Si O O O O O O O O O O O Si O Si O O O Si O O O Si O O O O O O O O Si Si O O O O O Hf Hf Hf O O O Hf O O O O O Hf O Hf O Hf O O O O Hf O O Hf O Hf Hf Hf O O Hf Hf O Hf O O O O O Hf O O O O O Hf Hf Hf O Hf O Hf O O O O O O Hf O O O O O Hf O Hf Lu O O Lu Ti O O O O O O O Lu O Lu Lu Ti Lu O O O", "tags": "111011101000100000101010100111110001000011100110010010100101111001100101112111111212122221212121122212221112112222121112212121122211112222221121111111111111111111111", "positions_angstrom": [[0.417, 1.408, 10.486], [8.058, 1.134, 9.312], [1.858, 5.63, 9.724], [2.651, 1.291, 7.342], [1.47, 0.344, 9.886], [7.929, 9.052, 13.153], [4.395, 10.12, 12.423], [8.625, 1.405, 6.233], [0.012, 6.146, 12.044], [2.862, 2.906, 7.273], [1.826, 6.92, 8.626], [10.411, 3.842, 6.183], [6.877, 6.765, 12.53], [6.499, 3.457, 7.506], [7.624, 4.631, 7.55], [4.256, 3.054, 6.351], [7.015, 5.874, 6.726], [8.949, 10.359, 5.81], [8.763, 4.938, 13.74], [7.37, 8.236, 5.685], [8.552, 8.917, 14.662], [3.783, 0.12, 7.38], [2.167, 3.968, 9.935], [3.461, 9.398, 6.349], [8.861, 5.803, 15.094], [7.291, 8.768, 8.891], [8.755, 1.414, 7.876], [4.374, 6.023, 12.76], [9.734, 4.821, 12.448], [7.512, 3.994, 10.407], [6.019, 4.26, 13.657], [6.994, 8.317, 12.005], [2.096, 7.242, 5.48], [6.136, 8.044, 8.001], [7.091, 1.838, 5.747], [2.221, 7.244, 13.975], [9.135, 4.276, 7.096], [0.604, 6.722, 5.967], [6.324, 7.329, 6.537], [3.176, 3.6, 8.731], [4.682, 1.176, 12.093], [9.119, 7.379, 14.74], [7.298, 2.43, 9.953], [7.843, 4.937, 9.114], [9.776, 2.42, 5.601], [7.505, 8.197, 10.424], [1.763, 8.256, 9.552], [1.421, 3.504, 6.766], [3.222, 7.095, 7.802], [8.827, 4.06, 11.347], [3.409, 7.758, 6.324], [8.639, 8.682, 7.932], [5.893, 5.474, 12.549], [4.869, 7.239, 5.815], [5.622, 9.127, 11.969], [10.0, 7.893, 5.702], [8.78, 8.806, 6.283], [9.408, 0.909, 10.178], [7.026, 10.352, 9.139], [6.186, 4.583, 11.172], [0.806, 2.281, 13.332], [8.931, 0.838, 17.653], [0.403, 1.355, 12.097], [5.224, 0.85, 7.155], [3.758, 9.966, 8.841], [0.542, 3.864, 12.876], [2.887, 3.972, 11.369], [0.204, 5.249, 5.346], [0.657, 6.54, 7.584], [2.572, 9.656, 9.947], [5.748, 2.313, 6.634], [7.676, 9.216, 15.994], [2.261, 6.017, 16.262], [6.236, 5.911, 19.884], [7.928, 2.432, 23.648], [7.344, 2.823, 16.159], [7.163, 5.943, 17.952], [4.808, 4.159, 19.518], [4.826, 7.732, 19.522], [0.98, 0.66, 18.2], [4.713, 2.572, 15.175], [2.678, 5.937, 23.642], [10.147, 7.811, 19.488], [10.37, 2.435, 23.591], [1.919, 2.147, 16.374], [7.93, 5.931, 23.643], [2.672, 9.436, 23.646], [10.324, 7.688, 21.634], [9.075, 7.684, 23.221], [0.839, 7.796, 17.867], [6.488, 9.432, 22.121], [0.981, 2.456, 19.998], [9.076, 0.681, 23.223], [0.703, 5.945, 19.854], [7.601, 4.179, 21.832], [6.104, 7.779, 17.922], [8.919, 9.492, 19.498], [3.822, 0.683, 23.221], [5.074, 0.682, 21.636], [7.603, 0.68, 21.835], [2.294, 2.389, 18.351], [5.074, 7.681, 21.634], [3.822, 7.685, 23.218], [3.824, 4.184, 23.223], [10.015, 0.685, 19.532], [6.248, 9.403, 19.945], [10.27, 5.55, 15.81], [1.238, 5.937, 22.115], [7.44, 9.381, 18.018], [3.678, 5.945, 19.804], [6.488, 5.931, 22.12], [7.602, 7.683, 21.833], [5.074, 4.182, 21.638], [10.325, 0.683, 21.635], [3.582, 0.654, 17.817], [10.371, 5.936, 23.588], [2.27, 5.955, 18.296], [8.945, 2.369, 19.692], [6.256, 2.47, 19.918], [2.352, 7.688, 21.827], [2.353, 0.686, 21.83], [3.364, 7.699, 18.046], [6.487, 2.429, 22.121], [7.487, 2.458, 18.135], [1.236, 9.437, 22.116], [5.999, 4.107, 17.846], [4.936, 0.656, 19.493], [10.366, 9.437, 23.591], [1.239, 2.436, 22.118], [2.677, 2.436, 23.647], [4.934, 5.528, 15.779], [0.975, 9.379, 19.969], [8.509, 4.486, 18.481], [0.854, 4.056, 17.932], [5.113, 9.432, 23.589], [9.075, 4.181, 23.219], [5.119, 2.432, 23.595], [5.121, 5.936, 23.594], [7.923, 9.432, 23.654], [2.353, 4.185, 21.832], [3.722, 9.497, 19.756], [10.135, 4.048, 19.521], [10.325, 4.182, 21.633], [2.288, 9.451, 18.241], [0.858, 7.79, 15.505], [9.999, 9.636, 14.873], [8.609, 7.3, 18.333], [1.231, 4.041, 15.646], [3.545, 6.06, 14.802], [10.43, 2.266, 14.693], [2.748, 4.58, 14.134], [4.054, 9.956, 13.982], [3.176, 9.528, 11.426], [1.872, 9.697, 16.194], [6.359, 0.645, 18.02], [3.315, 4.175, 18.076], [2.101, 5.886, 12.272], [0.89, 2.913, 9.945], [4.13, 2.964, 12.956], [0.07, 0.73, 16.165], [5.955, 3.841, 15.566], [3.42, 0.786, 15.452], [2.342, 1.954, 13.725], [3.76, 2.354, 19.779], [7.536, 5.603, 15.974]]}, "structure_after_r2SCAN": {"cell_angstrom": [10.5, 10.5, 29.0], "elements": "Si Si O O O O Si Si O Si Si Si O O Si O O O O O Si Si Si O Si Si O O Si Si O Si O O O O O Si Si O O O O O O O O O O O Si O Si O O O Si O O O Si O O O O O O O O Si Si O O O O O Hf Hf Hf O O O Hf O O O O O Hf O Hf O Hf O O O O Hf O O Hf O Hf Hf Hf O O Hf Hf O Hf O O O O O Hf O O O O O Hf Hf Hf O Hf O Hf O O O O O O Hf O O O O O Hf O Hf Lu O O Lu Ti O O O O O O O Lu O Lu Lu Ti Lu O O O", "tags": "111011101000100000101010100111110001000011100110010010100101111001100101112111111212122221212121122212221112112222121112212121122211112222221121111111111111111111111", "positions_angstrom": [[0.408, 1.385, 10.407], [8.045, 1.128, 9.301], [1.856, 5.615, 9.693], [2.651, 1.291, 7.342], [1.438, 0.324, 9.773], [7.919, 9.084, 13.033], [4.397, 10.116, 12.323], [8.625, 1.405, 6.233], [0.01, 6.097, 11.931], [2.862, 2.906, 7.273], [1.826, 6.92, 8.626], [10.411, 3.842, 6.183], [6.872, 6.771, 12.498], [6.499, 3.457, 7.506], [7.624, 4.631, 7.55], [4.256, 3.054, 6.351], [7.015, 5.874, 6.726], [8.949, 10.359, 5.81], [8.756, 4.898, 13.607], [7.37, 8.236, 5.685], [8.552, 8.901, 14.522], [3.783, 0.12, 7.38], [2.142, 3.953, 9.905], [3.461, 9.398, 6.349], [8.866, 5.782, 14.941], [7.291, 8.768, 8.891], [8.755, 1.414, 7.876], [4.385, 6.013, 12.663], [9.751, 4.767, 12.344], [7.516, 3.965, 10.37], [6.036, 4.254, 13.567], [6.979, 8.307, 11.935], [2.096, 7.242, 5.48], [6.136, 8.044, 8.001], [7.091, 1.838, 5.747], [2.245, 7.223, 13.855], [9.135, 4.276, 7.096], [0.604, 6.722, 5.967], [6.324, 7.329, 6.537], [3.176, 3.6, 8.731], [4.68, 1.166, 11.977], [9.1, 7.356, 14.577], [7.26, 2.418, 9.911], [7.843, 4.937, 9.114], [9.776, 2.42, 5.601], [7.524, 8.163, 10.385], [1.754, 8.245, 9.55], [1.421, 3.504, 6.766], [3.222, 7.095, 7.802], [8.859, 3.966, 11.265], [3.409, 7.758, 6.324], [8.639, 8.682, 7.932], [5.901, 5.475, 12.476], [4.869, 7.239, 5.815], [5.602, 9.104, 11.854], [10.0, 7.893, 5.702], [8.78, 8.806, 6.283], [9.385, 0.906, 10.169], [7.026, 10.352, 9.139], [6.198, 4.583, 11.114], [0.83, 2.244, 13.226], [8.944, 0.814, 17.484], [0.463, 1.295, 12.011], [5.224, 0.85, 7.155], [3.758, 9.966, 8.841], [0.56, 3.83, 12.793], [2.872, 3.946, 11.326], [0.204, 5.249, 5.346], [0.657, 6.54, 7.584], [2.55, 9.657, 9.911], [5.748, 2.313, 6.634], [7.669, 9.193, 15.842], [2.27, 5.989, 16.122], [6.212, 5.874, 19.702], [7.906, 2.388, 23.46], [7.386, 2.808, 16.007], [7.142, 5.918, 17.778], [4.801, 4.117, 19.336], [4.808, 7.69, 19.342], [0.993, 0.617, 18.046], [4.738, 2.549, 15.07], [2.656, 5.893, 23.454], [10.132, 7.775, 19.3], [10.347, 2.391, 23.403], [1.915, 2.116, 16.228], [7.908, 5.887, 23.456], [2.649, 9.392, 23.458], [10.301, 7.644, 21.447], [9.052, 7.64, 23.033], [0.819, 7.773, 17.684], [6.465, 9.388, 21.933], [0.966, 2.423, 19.82], [9.053, 0.637, 23.035], [0.69, 5.911, 19.681], [7.578, 4.134, 21.644], [6.081, 7.748, 17.746], [8.915, 9.46, 19.313], [3.799, 0.639, 23.033], [5.051, 0.638, 21.449], [7.581, 0.636, 21.647], [2.288, 2.356, 18.198], [5.052, 7.637, 21.446], [3.799, 7.641, 23.03], [3.802, 4.14, 23.035], [10.011, 0.651, 19.351], [6.236, 9.362, 19.767], [10.284, 5.546, 15.64], [1.216, 5.893, 21.927], [7.43, 9.336, 17.858], [3.658, 5.899, 19.639], [6.466, 5.887, 21.932], [7.58, 7.639, 21.645], [5.051, 4.138, 21.45], [10.303, 0.639, 21.448], [3.586, 0.619, 17.657], [10.348, 5.892, 23.4], [2.26, 5.907, 18.142], [8.943, 2.336, 19.515], [6.247, 2.434, 19.74], [2.329, 7.643, 21.639], [2.331, 0.642, 21.642], [3.346, 7.653, 17.891], [6.465, 2.385, 21.933], [7.498, 2.419, 17.97], [1.213, 9.392, 21.928], [5.995, 4.062, 17.668], [4.933, 0.621, 19.31], [10.344, 9.392, 23.403], [1.216, 2.391, 21.93], [2.654, 2.392, 23.459], [4.964, 5.524, 15.669], [0.963, 9.328, 19.792], [8.486, 4.476, 18.348], [0.85, 4.024, 17.762], [5.09, 9.388, 23.401], [9.053, 4.136, 23.031], [5.096, 2.388, 23.407], [5.098, 5.892, 23.406], [7.901, 9.388, 23.466], [2.33, 4.141, 21.644], [3.713, 9.463, 19.583], [10.124, 4.02, 19.341], [10.302, 4.137, 21.445], [2.283, 9.408, 18.076], [0.853, 7.754, 15.348], [10.008, 9.596, 14.726], [8.585, 7.275, 18.157], [1.241, 4.018, 15.49], [3.567, 6.035, 14.698], [10.427, 2.219, 14.563], [2.784, 4.558, 14.021], [4.094, 9.941, 13.884], [3.135, 9.542, 11.392], [1.883, 9.667, 16.032], [6.368, 0.612, 17.854], [3.314, 4.135, 17.906], [2.108, 5.895, 12.174], [0.868, 2.902, 9.882], [4.158, 2.96, 12.867], [0.085, 0.684, 16.011], [5.977, 3.82, 15.459], [3.442, 0.764, 15.342], [2.365, 1.948, 13.636], [3.751, 2.313, 19.615], [7.55, 5.572, 15.824]]}, "run_times": ["melt and quench of 2 cells with the learned potential PET-MAD, 64 runs (165 atoms): 2,186 to 5,502 s each on 4 vCPUs (AMD EPYC, Intel Xeon).", "r²SCAN relaxation, 128 runs (165 atoms): 105 to 862 s each on 16 vCPUs (AMD EPYC, Intel Xeon).", "HSE06 single point, 4 runs (165 atoms): 472 to 562 s each on 16 vCPUs (AMD EPYC)."]}